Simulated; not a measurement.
{"defect": "a vacancy of O", "passivant": "2 F", "place": "5.5 Å into the amorphous HfO₂ from interface 1, amorphous HfO₂ under amorphous SiO₂", "stack": "amorphous HfO₂ on amorphous SiO₂", "series": ["the passivants of one O vacancy (at O189, a vacancy of O) in a stack of amorphous HfO₂ on amorphous SiO₂, by the passivant", "2 F at the O vacancy of amorphous HfO₂ in a stack of amorphous HfO₂ on amorphous SiO₂, by its depth at interface 1, amorphous HfO₂ under amorphous SiO₂"], "model": "The clean cell has 225 atoms and is 11.0 × 11.0 Å in the plane. It repeats 12 Å of amorphous HfO₂ and 12 Å of amorphous SiO₂, with no vacuum. The periodic stack has 12 Å of amorphous HfO₂ and 12 Å of amorphous SiO₂, with two abrupt interfaces and no hydrogen. Both glasses were melted and quenched together, with walls to keep their cations from mixing, on the learned potential NEP89, and then annealed on the learned potential PET-MAD, while a restraint kept the layers from polarising along the normal. This one was chosen from 12 that r²SCAN relaxed, by their energies, gaps, built-in fields and odd coordinations. r²SCAN aged it by keeping whichever of 441 local disturbances lowered it, and relaxed its atoms and its period at a fixed area. It is one model of many possible local structures.", "method": "Plane-wave PAW DFT in our DFT code, with waves that fade out about a cutoff of 510 eV and end at 561, the one k-point (¼, ¼, ¼) and 0.01 eV of Gaussian smearing. The meta-GGA r²SCAN and the screened hybrid HSE06 each relaxed all the atoms, at a fixed lattice. The learned potential PET-MAD, which knows no charge, relaxed 36 starts of the bare defect and 54 with the passivant, and proposed their forms. Rough neutral single points, and then the relaxed states' orbitals, suggested which charges could be stable with the Fermi level between about -0.2 and 5.8 eV on HSE06's scale below. No charge past ±4 was tried, nor past ±2 in a cell that differs from the clean one only by an O atom or an added H. r²SCAN relaxed the likeliest forms, and any that were built by rule, with the charge +2, +1, 0 or −1 when bare and +2, +1 or 0 with the passivant. In each charge that the bare defect or the passivated one held, it also relaxed any new form among the lowest two that another learned potential found from those forms and 32 or more distortions. For the bare and the passivated defect that search had two rounds, whose starts and forms are counted together, repeats included. The second had more and other distortions, and handed up to twice as many forms to r²SCAN. HSE06 relaxed the lowest of them, and further starts. Each charge's lowest state was then solved again with a free spin and a search for lower electronic states. A charge counts only if it stays at the defect, and its periodic images are removed by this study's own solution of Komsa and Pasquarello's model for layered dielectrics. The single points are only of the charges that HSE06 holds. So small a cell can't show a shallow level. A layer's band edges are calculated apart, in the same functional on a k-mesh, and lined up by the potential at its inner atoms. They are the bulk material's, and lack a thin layer's confinement, though a monolayer's are those of the lone sheet. A crystal's have r²SCAN's shift from spin–orbit coupling, which nothing else has, and a glass's lie in the tails of its bands. No energy has vibrations or temperature.", "known_errors": "Against 10 measured activation energies of H₂'s reaction with dangling bonds and of the H's loss, with zero-point terms, HSE06 was 0.35 eV off on average (16% of their size). That missed our marks, but beat predicting no change between like cases. The others' mean misses were: HISS 0.36 eV (17%), r²SCAN 0.39 eV (18%). At the Si and Ge of a channel, its barriers counted from H₂ in the gas were on average 0.33 eV too low (21%), and its energies to free an H atom 0.48 eV too high (18%). Some of the measured barriers count from H₂ dissolved in the oxide, which could move that first error by 0.1 eV (6%) either way. Those are all in Si, SiGe, SiC or SiO₂, and no other material's, passivant's or step's energy was checked. r²SCAN's anharmonic X–H stretches were on average 2.6% from 12 measured ones, some of them on free surfaces. That failed our check, as it did no better between like cases than predicting no change. Against 10 measured levels of dangling bonds at Si and SiC under SiO₂, HSE06 was 0.58 eV off on average (28% of the gap). That failed our check, as it did no better between like cases than predicting no change. On Si its +1/0 levels were on average 0.31 eV too low (28%), and its 0/−1 levels 0.13 eV too high (12%). On SiC those of a C adatom over a second-layer C, which may not be the measured centre, were 2.01 eV too high (62%). Against 46 measured levels of main-group defects in bulk crystals, placed in the middle of such stacks' channels, HSE06 gave a value for 43, and was 0.13 eV off on average (7% of the gap). That missed our marks, but beat predicting no change between like cases. Against 24 measured levels of transition metals placed likewise, HSE06 was 0.18 eV off on average (13% of the gap). That passed our check. Against 9 measured levels in insulators, which are less surely assigned, HSE06 gave a value for 7, and was 0.54 eV off on average (8% of the insulator's calculated gap), mostly too low. That missed our marks, but beat predicting no change between like cases. Against 36 measured valence offsets at insulators, HSE06 was 0.73 eV off on average (36% of their size), mostly too low. That missed our marks, but beat predicting no change between like cases. HSE06's isotropic hyperfine couplings were a median of 22% from 9 measured ones. That missed our marks, but beat predicting no change between like cases. This stack's HSE06 barrier for holes from amorphous HfO₂ into amorphous SiO₂, as a mean over its interfaces, is 0.37 eV (36%) under the median of 2 laboratories' measurements. A 4×4 k-mesh moved r²SCAN's formation energies of seven defects by up to 0.03 eV (about 1%) in a stack on Si that is 12 Å wide, and a Si vacancy's by 0.18 eV (about 5%) in one of 11 Å. The search for forms had one round unless the method says two, and it can miss a lower one, above all in a glass. After one round, a harder search put some charge over 0.1 eV lower in r²SCAN in 18 of 70 random defects, by 0.55 eV on average (19% of those formation energies) and up to 1.3. After two, a third round did so in 8 of 50 others, by 0.47 eV on average (23% of those formation energies) and up to 1.0. A state with fewer than two unpaired electrons had our DFT code's light search for lower electronic states, and its standard one lowered none of 180 such states. In 139 defects, VASP's r²SCAN levels on the same structures differed by 0.02 eV on average (0.8% of the first layer's HSE06 gap). In 73 cases drawn at random, a wider search from another seed found a passivated form over 0.1 eV lower in r²SCAN for 21, by up to 3.44 eV (74% of its binding energy). In 69 cases, VASP's r²SCAN binding energy on the same structures differed by 0.03 eV on average (0.5%).", "notes": ["The lone interstitial: In HSE06's charge −1 it brings the new bonds Hf6–O79, Hf8–F226, Hf9–O100, Hf9–F226, Hf14–O50, Hf17–O163, Hf20–O80 and Hf39–O105. Charge +1 is lower in part of the gap, with holes in a new bond between two of the stack's anions beside the F. At the valence edge only the ion is used, since such a glass can trap holes in that way by itself.", "Bare: No vacancy was annealed. An ionic glass can close up around an ionised one, so charge +2 may reach lower forms, which would raise its levels. In two bulk cells of amorphous IGZO, anneals gained 0.5 to 0.9 eV, though much of that may have been the glass's own ageing.", "With the passivant: Other charges were tried only in r²SCAN, which gave none that HSE06 took up. This cell can't show a shallow level."], "conventions": "Edges, levels and orbitals count from each functional's own valence edge of amorphous HfO₂, where that layer comes nearest to the bare defect, though a lone interstitial inside that layer counts from the edge at its own place. A built-in field makes that edge vary with depth, which moves any energy that changes the charge. A binding energy is what it takes to remove the passivant, and a reaction energy is negative where passivation gives energy off. An energy at an edge or at mid-gap has the Fermi level there in amorphous HfO₂, and each defect in its lowest held charge. Atoms keep their numbers in the clean stack, added ones follow those, and z runs across the layers. Each near atom is at its periodic image nearest the defect, so a bond may cross the cell's edge. An IAO charge is an atom's charge in our DFT code's intrinsic atomic orbitals.", "band_edges_eV": {"HSE06": {"amorphous HfO₂": {"valence": 0.0, "conduction": 5.55}, "amorphous SiO₂": {"valence": -0.74, "conduction": 6.73}}, "HISS": {"amorphous HfO₂": {"valence": 0.0, "conduction": 6.36}, "amorphous SiO₂": {"valence": -0.85, "conduction": 7.69}}, "TASK": {"amorphous HfO₂": {"valence": 0.0, "conduction": 5.32}, "amorphous SiO₂": {"valence": -0.75, "conduction": 7.74}}, "r²SCAN": {"amorphous HfO₂": {"valence": 0.0, "conduction": 4.44}, "amorphous SiO₂": {"valence": -0.66, "conduction": 5.7}}}, "binding_energy_eV": {"against 2 free F atoms": {"with both in charge 0": {"HSE06": 12.13, "HISS": 12.52, "r²SCAN": 12.82}, "at the valence edge": {"HSE06": 4.06, "HISS": 3.28, "r²SCAN": 6.28}, "at mid-gap": {"HSE06": 9.61, "HISS": 9.64, "r²SCAN": 10.73}, "at the conduction edge": {"HSE06": 12.13, "HISS": 12.52, "r²SCAN": 12.82}}, "against 2 separate atoms of interstitial F, as found at one place 4.7 Å into the amorphous HfO₂": {"at the valence edge, with that as the fluoride ion": {"HSE06": 2.34, "r²SCAN": 2.42}, "at mid-gap, with that as the fluoride ion": {"HSE06": 2.34, "r²SCAN": 2.42}, "at the conduction edge, with that as the fluoride ion": {"HSE06": -0.7, "r²SCAN": 0.07}}}, "reaction_energy_at_mid-gap_eV": {"exchanging atoms with F₂ molecules": {"HSE06": -8.06, "HISS": -8.35, "r²SCAN": -9.02}, "from 2 HF, giving off H₂": {"HSE06": -2.25, "HISS": -2.26, "r²SCAN": -3.38}}, "effect on the gap of amorphous HfO₂": {"bare, it has a deep level in the gap; with the passivant, it is neutral across the gap": ["HSE06", "HISS", "r²SCAN"]}, "lowest_held_charges_as_the_Fermi_level_rises_through_that_gap": {"bare": {"HSE06": ["+2", "+1", "0"], "HISS": ["+2", "+1", "0"], "TASK": ["+2", "+1", "0"], "r²SCAN": ["+2", "+1", "0"]}, "passivated": {"HSE06": ["0"], "HISS": ["0"], "r²SCAN": ["0"]}}, "charge_transition_levels_eV": {"bare": {"+2/+1": {"HSE06": 3.72, "HISS": 4.26, "TASK": 3.23, "r²SCAN": 2.92}, "+1/0": {"HSE06": 4.35, "HISS": 4.97, "TASK": 4.1, "r²SCAN": 3.61}}, "passivated": "No deep level was found."}, "agreement_of_the_functionals": {"spread_of_the_binding_energy_at_mid-gap": "1.12 eV, or 12% of HSE06's binding energy", "all_give_the_reaction_with_the_elements_one_sign": true, "all_give_one_effect_on_the_gap": true}, "bare_at_mid-gap_in_HSE06": [{"charge": "+2", "net_spin_moment_mu_B": 0, "atoms": [{"atom": "Hf37", "bonds_angstrom": {"O218": 1.916, "O73": 2.031, "O202": 2.054, "O181": 2.071, "O63": 2.103, "O184": 2.585}, "iao_charge": 1.55, "iao_charge_in_the_clean_stack": 1.55}, {"atom": "Hf33", "bonds_angstrom": {"O107": 2.021, "O195": 2.073, "O219": 2.086, "O106": 2.095, "O77": 2.116, "O215": 2.146}, "iao_charge": 1.52, "iao_charge_in_the_clean_stack": 1.56}, {"atom": "Hf7", "bonds_angstrom": {"O224": 2.0, "O108": 2.017, "O202": 2.021, "O219": 2.078, "O211": 2.195, "O184": 2.224}, "iao_charge": 1.48, "iao_charge_in_the_clean_stack": 1.49}], "distances_across_the_defect_angstrom": {"Hf37–Hf7": 3.24, "Hf33–Hf7": 3.79, "Hf37–Hf33": 4.46}, "largest_move_of_a_host_atom_angstrom": {"within 5 Å": 0.38, "beyond": 0.28}, "localised_orbitals": [{"eV": 4.68, "spin": "both", "filling": 0.0, "share_on_the_near_atoms": 0.82, "largest_shares": {"Hf37": 0.27, "Hf7": 0.17, "O202": 0.06, "O184": 0.06}}], "included_correction_for_periodic_images_eV": 0.04}], "passivated_in_HSE06": [{"charge": "0", "net_spin_moment_mu_B": 0, "atoms": [{"atom": "F226", "bonds_angstrom": {"Hf37": 2.046, "Hf7": 2.139}, "bond_angles_degrees": [100.1], "iao_charge": -0.46}, {"atom": "F227", "bonds_angstrom": {"Hf23": 2.166, "Hf1": 2.195, "Hf33": 2.25}, "bond_angles_degrees": [94.1, 102.7, 110.5], "iao_charge": -0.46}, {"atom": "Hf37", "bonds_angstrom": {"O218": 1.962, "O73": 2.01, "F226": 2.046, "O181": 2.082, "O202": 2.121, "O63": 2.158}, "iao_charge": 1.58, "iao_charge_in_the_clean_stack": 1.55}, {"atom": "Hf33", "bonds_angstrom": {"O107": 2.039, "O195": 2.079, "O106": 2.12, "O215": 2.162, "O77": 2.191, "O219": 2.205, "F227": 2.25}, "iao_charge": 1.6, "iao_charge_in_the_clean_stack": 1.56}, {"atom": "Hf7", "bonds_angstrom": {"O202": 2.036, "O219": 2.037, "O108": 2.071, "O224": 2.098, "F226": 2.139, "O211": 2.231, "O184": 2.374}, "iao_charge": 1.55, "iao_charge_in_the_clean_stack": 1.49}, {"atom": "Hf1", "bonds_angstrom": {"O210": 1.914, "O224": 2.015, "O215": 2.017, "O47": 2.04, "F227": 2.195, "O161": 2.545}, "iao_charge": 1.6, "iao_charge_in_the_clean_stack": 1.58}, {"atom": "O43", "bonds_angstrom": {"Hf19": 2.054, "Hf14": 2.083, "Hf35": 2.283}, "bond_angles_degrees": [90.4, 96.1, 157.2], "iao_charge": -0.79, "iao_charge_in_the_clean_stack": -0.81}, {"atom": "O79", "bonds_angstrom": {"Hf35": 1.999, "Hf3": 2.033, "Hf6": 2.189}, "bond_angles_degrees": [101.5, 104.9, 127.4], "iao_charge": -0.72, "iao_charge_in_the_clean_stack": -0.74}], "distances_across_the_defect_angstrom": {"Hf37–Hf7": 3.21, "Hf33–Hf7": 3.74, "Hf37–Hf33": 4.37}, "new_bonds_angstrom": {"Hf1–O161": 2.54, "Hf1–F227": 2.19, "Hf6–O79": 2.19, "Hf7–F226": 2.14, "Hf23–O58": 2.69, "Hf23–F227": 2.17, "Hf24–O77": 2.52, "Hf33–F227": 2.25, "Hf37–F226": 2.05}, "broken_bonds_angstrom": {"Hf1–O43": 2.95, "Hf1–O79": 3.45}, "largest_move_of_a_host_atom_angstrom": {"within 5 Å": 0.82, "beyond": 0.83}, "included_correction_for_periodic_images_eV": 0.0, "near_atoms_angstrom": {"F226": [-0.03, -0.07, -0.82], "F227": [0.18, -0.14, 1.62], "Hf33": [-0.87, 1.79, 1.12], "Hf7": [1.82, 0.89, -1.31], "O219": [0.7, 2.29, -0.35], "O224": [2.48, 0.29, 0.59], "O107": [-2.44, 1.14, -0.02], "Hf37": [-0.8, -0.34, -2.7], "O119": [-2.45, -1.49, 0.4], "O184": [1.91, -1.36, -2.07], "O77": [-1.9, 0.46, 2.53], "O181": [-1.32, -2.23, -1.99], "O215": [0.93, 2.2, 2.23], "O202": [0.71, 1.11, -3.01], "Hf1": [2.05, 0.55, 2.54], "O193": [-0.61, -2.65, 2.24], "Hf23": [-0.6, -0.98, 3.45], "O73": [-2.78, -0.25, -2.34], "O47": [1.57, -1.27, 3.33], "O106": [-1.59, 3.57, 0.23], "Hf6": [-3.72, 0.07, 1.32], "O186": [-2.06, 2.28, -2.87], "O108": [3.87, 0.73, -1.55], "O195": [-1.41, 3.05, 2.68], "Hf35": [4.33, -0.45, 0.05], "O211": [2.5, 2.82, -2.21], "O218": [0.05, -1.34, -4.16], "O161": [0.28, 0.62, 4.37], "O43": [3.98, -1.6, 1.99], "O63": [-1.59, 0.37, -4.57], "O210": [3.43, 1.5, 3.45], "Hf19": [2.95, -2.74, 3.35], "O79": [5.24, 0.86, 1.26], "Hf14": [5.22, -3.13, 1.32], "Hf3": [5.46, 2.86, 0.98]}}], "higher_forms_with_the_passivant": {"charge 0": {"HSE06": [{"eV_higher": 0.09, "net_spin_moment_mu_B": 0, "new_bonds_angstrom": {"Hf1–F227": 2.3, "Hf7–F226": 2.19, "Hf23–F227": 2.13, "Hf24–O77": 2.75, "Hf33–F226": 2.59, "Hf33–F227": 2.28, "Hf37–F226": 2.05}}], "r²SCAN": [{"eV_higher": 0.09, "net_spin_moment_mu_B": 0, "new_bonds_angstrom": {"Hf1–F227": 2.3, "Hf7–F226": 2.2, "Hf23–F227": 2.13, "Hf24–O77": 2.68, "Hf33–F226": 2.58, "Hf33–F227": 2.26, "Hf37–F226": 2.05}}, {"eV_higher": 0.27, "net_spin_moment_mu_B": 0, "new_bonds_angstrom": {"Hf7–F226": 2.23, "Hf15–F227": 2.18, "Hf16–F227": 2.39, "Hf33–F226": 2.4, "Hf37–F226": 2.13, "Hf37–F227": 2.71}, "broken_bonds_angstrom": {"Hf28–O89": 2.87}}, {"eV_higher": 0.49, "net_spin_moment_mu_B": 0, "new_bonds_angstrom": {"Hf7–F227": 2.25, "Hf15–O186": 2.31, "Hf33–F226": 2.63, "Hf33–F227": 2.36, "Hf37–F226": 2.3, "Hf37–F227": 2.15, "Hf38–F226": 2.08}, "broken_bonds_angstrom": {"Hf2–O89": 2.96, "Hf31–O203": 3.09}}]}}, "charges_tried_and_not_held_with_the_passivant": {"r²SCAN": {"+2": "the charge or a change of bonds went elsewhere in the stack", "+1": "a hole lay in the stack's own filled states, wholly or in part"}}, "run_times": ["r²SCAN relaxation in our DFT code, 37 runs (224 to 226 atoms): 72 to 2,212 s each on 16 vCPUs (AMD EPYC, AMD EPYC 9755, Intel Xeon, Intel Xeon 6975P-C, Intel Xeon Platinum 8488C).", "search of the defect's forms with the learned potential PET-MAD, 6 runs (224 to 226 atoms): 166 to 407 s each on 16 vCPUs (AMD EPYC, Intel Xeon).", "r²SCAN single point with a search for lower states in our DFT code, 7 runs (224 to 226 atoms): 203 to 454 s each on 16 vCPUs (AMD EPYC, Intel Xeon).", "r²SCAN rough single points on the proposed forms in our DFT code, 14 runs (224 to 226 atoms): 49 to 424 s each on 16 vCPUs (AMD EPYC, AMD EPYC 9755, Intel Xeon, Intel Xeon 6975P-C).", "relaxations with a learned potential, and not DFT, 14 runs (224 to 226 atoms): 6 to 19 s each on one shared H100.", "HSE06 relaxation in our DFT code, 3 runs (225 to 226 atoms): 633 to 1,436 s each on 16 vCPUs (AMD EPYC, Intel Xeon).", "HSE06 single point with a search for lower states in our DFT code, 4 runs (224 to 225 atoms): 48 to 54 s each on one H200.", "HSE06 relaxation in our DFT code, 3 runs (224 to 226 atoms): 23 s each on one H100.", "HSE06 relaxation in our DFT code, 3 runs (224 atoms): 20 to 87 s each on one H200.", "HISS single point with a search for lower states in our DFT code, 4 runs (224 to 225 atoms): 70 to 88 s each on one H200.", "TASK single point with a search for lower states in our DFT code, 3 runs (224 atoms): 20 to 40 s each on one H200.", "TASK single point with a search for lower states in our DFT code (225 atoms): 191 s on 16 vCPUs (AMD EPYC).", "r²SCAN relaxation in our DFT code, 18 runs (225 to 226 atoms): 13 to 34 s each on one H100.", "r²SCAN single point with a search for lower states in our DFT code (226 atoms): 15 s on one H100.", "HSE06 single point with a search for lower states in our DFT code, 4 runs (226 atoms): 48 to 54 s each on one H100.", "HISS single point with a search for lower states in our DFT code (226 atoms): 65 s on one H100.", "HSE06 relaxation in our DFT code, 4 runs (226 atoms): 1,281 to 3,483 s each on 32 vCPUs (AMD EPYC, AMD EPYC 9755, Intel Xeon)."]}